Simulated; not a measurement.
{"formula": "TaNbCo2Sn2", "space_group": "Pm", "property": "orbital make-up of the electronic states", "method": {"name": "r²SCAN, with Löwdin's projections of the states", "program": "our DFT code", "known_error": "In our tests on 61 crystals, our DFT code and VASP agreed within 0.05 eV on a centre and 1 point on a share nine times in ten, but another choice of orbitals often changes a share by 10 to 60% of itself, and typically moves a centre by 0.1 eV, or by 0.3 for an early metal's d and 0.7 for a metal's p."}, "notes": ["Our DFT code projects the states on free atoms' orbitals, made orthogonal by Löwdin's method, and our own script averages over energy, so counts and shares are approximate.", "A shell's centre is the mean energy of the middle 80% of its filled states, over all its element's atoms, and its marks are the means around their 10% and 90% points. Its count includes its share of the bonds, so a formally empty shell has one too.", "Energies are from the valence-band top, and states are counted down to −12 eV, or −17 for Ta 5d, Nb 4d, Sn 5s and Sn 5p. A shell may have gaps between its marks, so its centre is a mean and needn't be a level. Weight in a distant band can pull a mark far out, and the centre too.", "The shares of the highest filled and the lowest empty state are means over any states that are degenerate with them. Those within 0.3 eV can differ, since a flatter band nearby can outweigh that state.", "The rest of the states lies in shells that aren't named, such as most elements' outer s, or in no orbital, as between the atoms. Most metals' empty p shells aren't projected on, so their neighbours' counts and shares take in part of that weight.", "These states are calculated without spin–orbit coupling, which would split Sn 5p and Ta 5d.", "The remaining notes are on the crystal's structure and ground state.", "In an intermetallic compound, boride, carbide or silicide of a transition metal, the gap in r²SCAN can be too wide as well as too narrow."], "structure": {"cell": {"a": 8.379, "b": 4.19, "c": 12.569, "beta": 109.47}, "sites": [["Ta", "1a", 0, 0, 0], ["Ta", "1a", 0.2498, 0, 0.4998], ["Ta", "1a", 0.4998, 0, -0.0001], ["Ta", "1b", 0.6249, 0.5, 0.7498], ["Nb", "1a", 0.75, 0, 0.4999], ["Nb", "1b", 0.1249, 0.5, 0.7499], ["Nb", "1b", 0.3751, 0.5, 0.25], ["Nb", "1b", 0.8748, 0.5, 0.2499], ["Co", "1a", 0.1877, 0, 0.8754], ["Co", "1a", 0.437, 0, 0.3752], ["Co", "1a", 0.6873, 0, 0.8749], ["Co", "1a", 0.9381, 0, 0.3751], ["Co", "1b", 0.062, 0.5, 0.1243], ["Co", "1b", 0.3129, 0.5, 0.6248], ["Co", "1b", 0.5622, 0.5, 0.1243], ["Co", "1b", 0.812, 0.5, 0.6252], ["Sn", "1a", 0.1248, 0, 0.2497], ["Sn", "1a", 0.3753, 0, 0.7499], ["Sn", "1a", 0.6248, 0, 0.2497], ["Sn", "1a", 0.8748, 0, 0.7503], ["Sn", "1b", 0.0004, 0.5, 0.5001], ["Sn", "1b", 0.2499, 0.5, 0.9999], ["Sn", "1b", 0.4997, 0.5, 0.5001], ["Sn", "1b", 0.7497, 0.5, 0.9995]], "relaxed_in": "r²SCAN", "starting_structure": "a calculated one from the Open Quantum Materials Database"}, "values": {"filled_shells": {"Ta 5d": {"electrons_per_atom": 4.0, "centre_eV": -1.88, "lower_mark_eV": -5.0, "upper_mark_eV": -0.4}, "Nb 4d": {"electrons_per_atom": 4.3, "centre_eV": -1.83, "lower_mark_eV": -4.8, "upper_mark_eV": -0.4}, "Co 3d": {"electrons_per_atom": 8.0, "centre_eV": -1.42, "lower_mark_eV": -2.9, "upper_mark_eV": -0.4}, "Sn 5s": {"electrons_per_atom": 1.3, "centre_eV": -7.72, "lower_mark_eV": -9.0, "upper_mark_eV": -4.4}, "Sn 5p": {"electrons_per_atom": 3.0, "centre_eV": -2.67, "lower_mark_eV": -4.7, "upper_mark_eV": -0.5}}, "shares_within_0.3_eV_of_the_valence_band_top_percent": {"Co 3d": 54, "Sn 5p": 16, "Ta 5d": 12, "Nb 4d": 12, "the rest": 5}, "shares_within_0.3_eV_of_the_conduction_band_bottom_percent": {"Co 3d": 49, "Nb 4d": 23, "Ta 5d": 14, "Sn 5p": 12, "the rest": 1}, "shares_of_the_highest_filled_state_percent": {"Co 3d": 63, "Ta 5d": 12, "Nb 4d": 12, "Sn 5p": 8, "the rest": 5}, "shares_of_the_lowest_empty_state_percent": {"Co 3d": 58, "Nb 4d": 18, "Ta 5d": 12, "Sn 5p": 12, "the rest": 1}}, "ground_state": {"method": "r²SCAN", "program": "our DFT code", "energy_above_hull_meV_per_atom": 0, "magnetic_order": "none"}, "run_times": {"this_property": ["Our DFT code, r²SCAN single point with density of states (24 atoms, 72 k-points, 455-point k-mesh for the density of states): 4.1 min on 16 vCPUs (AMD EPYC)."]}}